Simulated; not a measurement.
{"formula": "Na2LaYF8", "space_group": "I-4m2", "property": "effective masses", "method": {"name": "r²SCAN without spin–orbit coupling or phonons, as the bare bands' conductivity masses, averaged over each edge's carriers at 300 K", "program": "The DFT code and BoltzTraP2 26.3.1"}, "notes": ["A carrier's mass is the harmonic mean over directions.", "The distance to the next band is the least at one k-point, among the states within 0.1 eV of the edge.", "A density-of-states mass gives the effective density of states at 300 K, and can lie under the conductivity mass where a band isn't parabolic.", "The remaining notes are on the crystal's structure and ground state.", "The gap of a halide in r²SCAN is typically 25 to 35% too narrow, by our tests."], "caution": "Some of these results are doubtful; see the notes after them.", "values": {"electron_mass_mₑ": 34, "electron_masses_by_direction_mₑ": {"in the ab plane": 36, "along c": 32}, "electron_density_of_states_mass_mₑ": 20, "effective_density_of_conduction_states_at_300_K_per_cm3": 2.3e+21, "conduction_bottom_at": "Γ", "distance_to_the_next_conduction_band_eV": 0.0, "hole_mass_mₑ": 3.7, "hole_masses_by_direction_mₑ": {"in the ab plane": 4.5, "along c": 2.7}, "hole_density_of_states_mass_mₑ": 3.5, "effective_density_of_valence_states_at_300_K_per_cm3": 1.6e+20, "valence_top_at": "Γ", "distance_to_the_next_valence_band_eV": 0.1}, "structure": {"cell": {"a": 5.52, "c": 11.04}, "sites": [["Na", "2a", 0, 0, 0], ["Na", "2c", 0, 0.5, 0.25], ["La", "2b", 0, 0, 0.5], ["Y", "2d", 0, 0.5, 0.75], ["F", "16j", 0.2368, 0.2601, 0.6294]], "relaxed_in": "r²SCAN", "starting_structure": "a calculated one from the Alexandria database"}, "ground_state": {"method": "r²SCAN", "program": "dft", "energy_above_hull_meV_per_atom": 26, "magnetic_order": "none"}, "notes_on_the_results": {"on_the_method": {"known_error": "We have no test on bands as narrow as its electrons' and holes', whose masses depend strongly on the functional, and whose real carriers often hop as small polarons."}}, "run_times": {"this_property": ["r²SCAN single point with band energies (12 atoms, 75 k-points, bands at 46 k-points): 16 s on 4 vCPUs (Intel Xeon).", "r²SCAN single point with band energies, 3 runs (12 atoms, 75 k-points): from 11 s (bands at 147 k-points) to 17 s (bands at 320 k-points) on 16 vCPUs (AMD EPYC), summing to 45 s.", "BoltzTraP2, band interpolation and Boltzmann transport (12 atoms, 15 bands, 173 irreducible k-points): 10 s on 4 vCPUs (Intel Xeon).", "Together these used 14 vCPU-minutes."]}}